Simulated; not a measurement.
{"formula": "Sc5Mg2Rh2Ag", "space_group": "P4/mbm", "property": "relaxed structure and formation energy", "method": {"name": "r²SCAN", "program": "dft", "known_error": "On alloys and other crystals with few anions or none in our tests, it missed measured formation enthalpies by 0.05 eV per atom and volumes by 1.5% on average. Its competing phases and elements may have used any of our builds. Put on one zero, their energies agreed within 0.13 meV per atom in nine of ten, but about one magnetic run in fifty ended in another state."}, "notes": ["A learned potential took the relaxation's first steps, and DFT finished it. No distortion of lower symmetry was looked for, except any that an order of spins or orbitals brings, so the crystal may be unstable against one.", "The hull is built from a list of measured and predicted phases of these elements, in the same method. Most of those were relaxed by a learned potential and then loosely by DFT, which in a few left the potential's cell as it was.", "In our tests the cohesive energies of 22 transition metals missed by 0.4 eV per atom on average, and a compound carries its elements' errors in proportion.", "The states at the Fermi level are averaged over about 0.1 eV.", "A label such as Sc1 counts that element's sites, in the structure's order.", "The formation energy is relative to hcp Sc (ferromagnetic in r²SCAN, unlike the real metal; the moments lower that metal by about 40 meV per Sc atom), hcp Mg, fcc Rh and fcc Ag.", "Our list of phases has no other structure of this formula, so none was compared."], "structure": {"cell": {"a": 11.096, "c": 3.44}, "sites": [["Sc", "2c", 0, 0.5, 0.5], ["Sc", "8j", 0.0718, 0.2045, 0.5], ["Mg", "4g", 0.1751, 0.6751, 0], ["Rh", "4g", 0.3701, 0.8701, 0], ["Ag", "2a", 0, 0, 0]], "relaxed_in": "r²SCAN", "before_relaxation": {"source": "a calculated one from the Alexandria database", "space_group": "P4/mbm", "cell": {"a": 11.031, "c": 3.507}, "sites": [["Sc", "2c", 0, 0.5, 0.5], ["Sc", "8j", 0.0727, 0.2034, 0.5], ["Mg", "4g", 0.1744, 0.6744, 0], ["Rh", "4g", 0.3704, 0.8704, 0], ["Ag", "2a", 0, 0, 0]]}}, "values": {"formation_energy_eV_per_atom": -0.463, "energy_above_hull_meV_per_atom": 45, "cohesive_energy_eV_per_atom": 4.19, "band_gap_eV": 0.0, "states_at_fermi_level_per_eV_per_atom": 0.79, "unenhanced_sommerfeld_coefficient_mJ_per_K2_per_mol_of_atoms": 1.86, "density_g_per_cm3": 4.6, "volume_Å3_per_atom": 21.17, "magnetic_order": "none", "dimensions_of_bonding": 3, "is_polar": false, "nearest_neighbours_Å": {"Sc–Rh": 2.6, "Sc–Ag": 2.96, "Mg–Rh": 3.06}, "neighbours": {"Sc1": "4 Rh at 2.67 Å, 4 Mg at 3.24 Å and 6 Sc (4 at 3.37 and 2 at 3.44 Å)", "Sc2": "2 Rh at 2.60 Å (83° apart), 2 Ag at 2.96 Å, 4 Mg (2 at 3.31 and 2 at 3.50 Å) and 6 Sc at 3.37 to 3.51 Å", "Mg": "3 Rh (1 at 3.06 and 2 at 3.42 Å), 10 Sc (2 at 3.24, 4 at 3.31 and 4 at 3.50 Å) and 2 Mg at 3.44 Å", "Rh": "6 Sc (4 at 2.60 and 2 at 2.67 Å) and 3 Mg (1 at 3.06 and 2 at 3.42 Å)", "Ag": "8 Sc at 2.96 Å [cube]"}, "shortest_distances_of_other_pairs_Å": {"Rh–Rh": 3.44, "Ag–Ag": 3.44}, "lowest_mixture_of_other_formulas": [{"formula": "Sc4RhAg", "space_group": "F-43m", "share_of_atoms": 0.48, "formation_energy_eV_per_atom": -0.481, "structure_is_from": "Alexandria"}, {"formula": "ScRh", "space_group": "Pm-3m", "share_of_atoms": 0.24, "formation_energy_eV_per_atom": -1.075, "structure_is_from": "the Materials Project"}, {"formula": "ScMg3", "space_group": "P6_3/mmc", "share_of_atoms": 0.16, "formation_energy_eV_per_atom": -0.033, "structure_is_from": "the Materials Project"}, {"formula": "ScMg4Ag", "space_group": "Cmmm", "share_of_atoms": 0.12, "formation_energy_eV_per_atom": -0.112, "structure_is_by_analogy": true}], "energy_above_that_mixture_meV_per_atom": 45}, "notes_on_the_results": {"notes": ["No lower state came from starting with parallel or opposed spins."]}, "run_times": {"relaxation_and_ground_state": ["The learned potential PET-MAD, first guess at the structure, which DFT may not use (20 atoms): 23 s on 4 vCPUs (Intel Xeon).", "r²SCAN single point, 3 runs (20 atoms): from 17 s (80 k-points, light settings) to 34 s (108 k-points, light settings) on 4 vCPUs (Intel Xeon), summing to 81 s.", "r²SCAN single point, 10 runs: from 10 s (20 atoms, 80 k-points, spin-polarised, light settings) to 53 s (40 atoms, 54 k-points, spin-polarised, light settings) on 16 vCPUs (Intel Xeon), summing to 4.0 min.", "r²SCAN relaxation, 2 runs (20 atoms): 24 s (256 k-points, 4 steps) and 27 s (108 k-points, 6 steps) on 16 vCPUs (Intel Xeon).", "r²SCAN single point with band energies (20 atoms, 108 k-points, bands at 84 k-points): 23 s on 16 vCPUs (Intel Xeon).", "Together these used 91 vCPU-minutes."]}}